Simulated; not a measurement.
{"formula": "Sr3P6O6N8", "space_group": "P-3", "property": "band gap", "method": {"name": "HSE06, without phonons or spin–orbit coupling, but for the values that name the coupling", "program": "dft"}, "structure": {"cell": {"a": 7.312, "c": 6.032}, "sites": [["Sr", "1a", 0, 0, 0], ["Sr", "2d", "1/3", "2/3", 0.1158], ["P", "6g", 0.1761, 0.3982, 0.6104], ["O", "6g", 0.074, 0.3641, 0.8387], ["N", "2d", "1/3", "2/3", 0.58], ["N", "6g", 0.0276, 0.3303, 0.3942]], "relaxed_in": "r²SCAN", "starting_structure": "a measured one from the Crystallography Open Database"}, "values": {"band_gap_eV": 6.01, "gap_type": "indirect, but nearly direct", "valence_top_at": "A", "conduction_bottom_at": "Γ", "least_direct_gap_eV": 6.02, "least_direct_gap_at": "Γ", "band_gap_with_spin_orbit_eV": 6.01}, "ground_state": {"method": "r²SCAN", "program": "dft", "energy_above_hull_meV_per_atom": 0, "band_gap_eV": 5.13, "magnetic_order": "none"}, "notes_on_the_results": {"notes": ["Spin–orbit coupling doesn't change the gap in r²SCAN on this structure, and so is taken not to change HSE06's."], "on_the_method": {"known_error": "In our tests on 19 crystals other than halides to which it gave over 6 eV, HSE06 missed the measured gap, mostly an edge of absorption, by 0.65 eV on average, and was usually too narrow."}}, "run_times": {"this_property": ["HSE06 single point with band energies (23 atoms, 3×3×3 k-mesh, bands at 2 k-points): 39 s on 16 vCPUs (AMD EPYC).", "r²SCAN+SOC single point with band energies (23 atoms, 4×4×4 k-mesh, with a search for the band edges): 1.7 min on 16 vCPUs (AMD EPYC).", "Together these used 38 vCPU-minutes.", "Of these, the runs added for a study of the band edges with spin–orbit coupling used 28 vCPU-minutes."]}}